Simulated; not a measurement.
{"formula": "RhZn", "space_group": "Pm-3m", "property": "core-level shift in X-ray photoemission", "of": {"line": "Rh 3d", "reference": "rhodium, in space group 225"}, "method": {"name": "r²SCAN without spin–orbit coupling, with a core electron lifted to the Fermi level on one atom in a supercell of 32 atoms, and the valence electrons relaxed (ΔSCF). Our own script subtracts the reference crystal's result", "program": "VASP 6.6.1", "known_error": "In our tests on 43 lines of metals it missed the measured shifts by 0.3 eV on average, and Pd's and Pt's in intermetallics were about 0.6 too high."}, "notes": ["A positive shift is a higher binding energy than the reference's. The initial-state part is from the level's depth in the ground state, and the screening part is positive where the hole is screened less well than in the reference. Satellites, vibrations and surfaces are left out.", "The level's depth is from the crystal's own cell, and the screening part from two runs of the supercell with the same settings, with the hole and without. There the hole's atom is a species of its own, and the others may have softer PAW files.", "The reference was calculated at its measured structure."], "structure": {"cell": {"a": 2.985}, "sites": [["Rh", "1a", 0, 0, 0], ["Zn", "1b", 0.5, 0.5, 0.5]], "relaxed_in": "r²SCAN", "starting_structure": "a calculated one from the Materials Project"}, "values": {"binding_energy_from_the_fermi_level_eV": 306.15, "binding_energy_shift_eV": -1.05, "initial_state_part_eV": -1.27, "screening_part_eV": 0.22, "counted_from": "the Fermi level", "reference_counted_from": "the Fermi level"}, "ground_state": {"method": "r²SCAN", "program": "our DFT code", "energy_above_hull_meV_per_atom": 0, "magnetic_order": "none"}, "run_times": {"this_property": ["VASP, r²SCAN ground state with its core levels, 2 runs: 19 s (1 atom, 25×25×25 k-mesh) and 22 s (2 atoms, 8,788 k-points) on 16 vCPUs.", "VASP, r²SCAN ΔSCF core-level binding energy from a ground state and a core-hole run, 2 runs (4×4×4 k-mesh): 5.2 min (32 atoms) and 7.0 min (27 atoms) on 16 vCPUs (AMD EPYC).", "Together these used 3.4 vCPU-hours.", "Its runs, timed or not, include those on its reference."]}}